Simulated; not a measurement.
{"formula": "Ba3Au3In8", "space_group": "C2/m", "property": "relaxed structure and formation energy", "method": {"name": "r²SCAN", "program": "dft", "known_error": "On alloys and other crystals with few anions or none in our tests, it missed measured formation enthalpies by 0.05 eV per atom and volumes by 1.5% on average. Its competing phases and elements may have used any of our builds. Put on one zero, their energies agreed within 0.13 meV per atom in nine of ten, but about one magnetic run in fifty ended in another state."}, "notes": ["A learned potential took the relaxation's first steps, and DFT finished it. No distortion of lower symmetry was looked for, except any that an order of spins or orbitals brings, so the crystal may be unstable against one.", "The values with spin–orbit coupling rest on a further run, with no atom moved. All the others leave it out.", "The hull is built from a list of measured and predicted phases of these elements, in the same method. Most of those were relaxed by a learned potential and then loosely by DFT, which in a few left the potential's cell as it was.", "In our tests the cohesive energies of 22 transition metals missed by 0.4 eV per atom on average, and a compound carries its elements' errors in proportion.", "The states at the Fermi level are averaged over about 0.1 eV.", "A label such as Ba1 counts that element's sites, in the structure's order.", "The formation energy is relative to bcc Ba, fcc Au and tetragonal In.", "Our list of phases has no other structure of this formula, so none was compared."], "structure": {"cell": {"a": 17.929, "b": 5.052, "c": 10.12, "beta": 123.86}, "sites": [["Ba", "2a", 0, 0, 0], ["Ba", "4i", 0.2879, 0, 0.2884], ["Au", "2c", 0, 0, 0.5], ["Au", "4i", 0.3491, 0, 0.998], ["In", "4i", 0.1386, 0, 0.4317], ["In", "4i", 0.1499, 0, 0.8672], ["In", "4i", 0.3443, 0, 0.7145], ["In", "4i", 0.4954, 0, 0.3228]], "relaxed_in": "r²SCAN", "before_relaxation": {"source": "a calculated one from the Alexandria database", "space_group": "C2/m", "cell": {"a": 18.045, "b": 5.084, "c": 10.381, "beta": 124.58}, "sites": [["Ba", "2a", 0, 0, 0], ["Ba", "4i", 0.29, 0, 0.2884], ["Au", "2c", 0, 0, 0.5], ["Au", "4i", 0.3478, 0, 0.9931], ["In", "4i", 0.1386, 0, 0.4304], ["In", "4i", 0.1484, 0, 0.8669], ["In", "4i", 0.3436, 0, 0.7139], ["In", "4i", 0.4955, 0, 0.3218]]}}, "values": {"formation_energy_eV_per_atom": -0.539, "energy_above_hull_meV_per_atom": 90, "cohesive_energy_eV_per_atom": 3.08, "band_gap_eV": 0.0, "states_at_fermi_level_per_eV_per_atom": 0.47, "unenhanced_sommerfeld_coefficient_mJ_per_K2_per_mol_of_atoms": 1.11, "density_g_per_cm3": 8.38, "volume_Å3_per_atom": 27.18, "magnetic_order": "none", "formation_energy_with_spin_orbit_eV_per_atom": -0.546, "band_gap_with_spin_orbit_eV": 0.0, "states_at_fermi_level_with_spin_orbit_per_eV_per_atom": 0.47, "dimensions_of_bonding": 3, "is_polar": false, "nearest_neighbours_Å": {"Au–In": 2.82, "Ba–In": 3.45}, "neighbours": {"Ba1": "12 In (8 at 3.61 to 3.68 and 4 at 4.17 Å), 4 Au at 3.69 Å and 2 Ba at 4.29 Å", "Ba2": "11 In at 3.45 to 3.84 Å, 5 Au (2 at 3.59, 1 at 3.67 and 2 at 4.04 Å) and 1 Ba at 4.29 Å", "Au1": "8 In (2 at 2.93, 4 at 3.07 and 2 at 3.15 Å) [distorted cube]", "Au2": "5 In at 2.82 to 3.04 Å and 5 Ba (2 at 3.59, 1 at 3.67 and 2 at 3.69 Å)", "In1": "1 Au at 2.93 Å, 5 In (2 at 3.03, 1 at 3.17 and 2 at 3.32 Å) and 4 Ba (2 at 3.46, 1 at 3.63 and 1 at 3.69 Å)", "In2": "4 Au (2 at 2.87, 1 at 3.04 and 1 at 3.15 Å), 2 In at 3.36 Å and 4 Ba (2 at 3.47, 1 at 3.54 and 1 at 3.61 Å)", "In3": "1 Au at 2.82 Å, 4 In (2 at 3.03, 1 at 3.10 and 1 at 3.17 Å) and 5 Ba (2 at 3.45, 2 at 3.68 and 1 at 3.84 Å)", "In4": "3 Au (1 at 2.84 and 2 at 3.07 Å), 6 In at 3.10 to 3.50 Å and 4 Ba (1 at 3.54, 1 at 3.68 and 2 at 4.17 Å)"}, "lowest_mixture_of_other_formulas": [{"formula": "BaAuIn3", "space_group": "I4mm", "share_of_atoms": 0.893, "formation_energy_eV_per_atom": -0.616, "structure_is_by_analogy": true}, {"formula": "BaAu2", "space_group": "P6/mmm", "share_of_atoms": 0.054, "formation_energy_eV_per_atom": -0.816, "structure_is_from": "the Materials Project"}, {"formula": "BaIn2", "space_group": "Imma", "share_of_atoms": 0.054, "formation_energy_eV_per_atom": -0.655, "structure_is_from": "the Materials Project"}], "energy_above_that_mixture_meV_per_atom": 90}, "notes_on_the_results": {"notes": ["No moments survive from a start with parallel spins."]}, "run_times": {"relaxation_and_ground_state": ["The learned potential PET-MAD, first guess at the structure, which DFT may not use (14 atoms): 13 s on 4 vCPUs (Intel Xeon).", "r²SCAN single point, 2 runs (14 atoms): 25 s (96 k-points, light settings) and 29 s (36 k-points, spin-polarised) on 4 vCPUs (Intel Xeon).", "r²SCAN single point, 2 runs (14 atoms): 17 s (96 k-points, spin-polarised, light settings) and 29 s (240 k-points) on 16 vCPUs (Intel Xeon).", "r²SCAN relaxation (14 atoms, 135 k-points, 7 steps): 35 s on 16 vCPUs (Intel Xeon).", "r²SCAN single point with band energies (14 atoms, 135 k-points, bands at 180 k-points): 27 s on 16 vCPUs (AMD EPYC).", "r²SCAN single point with density of states (14 atoms, 54 k-points, 432-point k-mesh for the density of states): 16 s on 16 vCPUs (AMD EPYC).", "r²SCAN+SOC single point with density of states (14 atoms, 54 k-points, 432-point k-mesh for the density of states): 56 s on 16 vCPUs (AMD EPYC).", "Together these used 52 vCPU-minutes."]}}